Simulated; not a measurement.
{"formula": "NaAlVF6", "space_group": "P-31c", "property": "magnetocrystalline anisotropy and orbital moments", "method": {"name": "r²SCAN with spin–orbit coupling, in the projected form, by second variation", "program": "dft", "known_error": "On insulators with first-row d³ or high-spin d⁵ ions in our tests, it missed the measured anisotropy by up to 0.35 meV per magnetic atom. On eight of those in the DFT code, second variation missed by up to 0.13 meV, which was half of that crystal's measured value, and gave the wrong sign for one with a tiny anisotropy. r²SCAN has no unique form for spins that can tilt. On 60 random magnets with small cells, in the DFT code but with older PAW data and coarser k-meshes, the spin–orbit part in its multicollinear form, which we trust less, differed from the projected form's by a median of 21%, and had the other sign for 6. In the projected form, second variation came within 10% of self-consistent runs for 56 of the 58 of those that had both."}, "notes": ["These values belong to the calculated collinear order, which may well not be the real one, and another order would have others.", "Spin–orbit coupling is added to the collinear state by second variation. In r²SCAN the spin moments within atomic spheres are V ±2.28 μB. This calculation leaves out the U, so its moments and gap differ from the ground state's. Without spin–orbit coupling, and on a rough k-mesh, the gap is about 2.8 eV.", "The anisotropy is for 0 K, and includes the dipolar energy. We haven't tested the orbital moments against measurements.", "The remaining notes are on the crystal's structure and ground state.", "In our tests on five chlorides and bromides, the gap in r²SCAN with a U was up to 1.5 eV too narrow. We have tested no fluoride, whose gap may be several eV too narrow.", "r²SCAN+U can choose the wrong magnetic order, or give one to a crystal that really has none."], "caution": "The crystal's structure or ground state is in some doubt; see the notes after the results.", "structure": {"cell": {"a": 5.201, "c": 9.402}, "sites": [["Na", "2b", 0, 0, 0], ["Al", "2c", "1/3", "2/3", 0.25], ["V", "2d", "2/3", "1/3", 0.25], ["F", "12i", 0.0393, 0.3811, 0.1426]], "relaxed_in": "r²SCAN+U (U = 1 eV on V)", "starting_structure": "a calculated one from the Alexandria database"}, "values": {"anisotropy_constant_MJ_per_m3": 0.061, "anisotropy_energy_meV_per_magnetic_atom": 0.042, "easy_axis": "c", "hard_axis": "[120]", "direction_is_clear_of_the_known_error": false, "orbital_moments_μB": {"spins along c": {"V": -0.028}, "spins along a": {"V": -0.025}}}, "ground_state": {"method": "r²SCAN+U", "program": "dft", "energy_above_hull_meV_per_atom": 16, "magnetic_order": "antiferromagnetic", "kind_of_order_is_decided_in_this_method": false}, "notes_on_the_results": {"notes": ["In the calculated order, spins are opposed in 2/3 of the V–V pairs at 5.20 Å and in 2/3 at 5.58 Å. The real crystal's pattern can be another.", "The easiest direction comes out as c. Spins along a cost 0.042 meV per magnetic atom more, and along [120], the hardest, 0.055. The barrier between the first two is K = 0.061 MJ/m³. K is less than semilocal functionals usually miss by in an insulator, so which direction is easier isn't settled. The order has less symmetry than the crystal, and this is for the domain whose spins are reversed by the shortest step along [110] and kept by that along a.", "In meV per magnetic atom, the energy along a less that along c is made of +0.049 from spin–orbit coupling in second variation and −0.007 from the dipolar fields between the atoms (without a sample's shape). Half the change in each element's spin–orbit energy is Na +0.000, Al +0.000, V +0.047, F +0.001. That splits what two elements cause together equally between them, and would add up to the first part if second order were exact.", "Orbital moments are means over a site's atoms, projected on orthogonalised (Löwdin) atomic orbitals, in second variation, and positive where parallel to the atom's spin.", "The dipolar part is summed over the spin density of the run without spin–orbit coupling. It leaves out each atom's field on itself, taking an atom to be all the points that lie nearest to it. With touching spheres as the atoms, it would be +0.003 meV per magnetic atom, in place of −0.007.", "In its projected form, r²SCAN sees the spin density only along the direction that is being tested, so a tilt of the spins away from that direction has no exchange field.", "The finest k-mesh has 192 points, with a smearing of 0.05 eV. The directions are compared by their free energies at that smearing. The PAW data and the cutoff, of 627 eV, are the defaults of the DFT code.", "The remaining notes are on the crystal's structure and ground state.", "The magnetic order is undecided, since the lowest states are too close to rank with confidence.", "The gap depends on the order: in r²SCAN+U and on the same k-points, another state, with a net moment of 3.0 μB per formula unit, has a gap that is 0.14 eV narrower."]}, "run_times": {"this_property": ["r²SCAN single point (36 atoms, 24 k-points, spin-polarised): 39 s on 8 vCPUs (Intel Xeon).", "NumPy and SciPy, dipolar sum over the spin density: 37 s on 8 vCPUs (Intel Xeon).", "r²SCAN single point with force-theorem magnetic anisotropy, continued from the converged state, 2 runs (36 atoms, 24 k-points, spin-polarised): 66 s and 5.7 min (192-point k-mesh for the non-self-consistent bands) on 8 vCPUs (Intel Xeon).", "Together these used 64 vCPU-minutes."]}}